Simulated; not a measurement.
{"formula": "LiZn", "space_group": "Fd-3m", "property": "surface energy and work function", "of": {"face": "(1 1 0)", "termination": "LiZn, with LiZn at 2.16 Å beneath it as cut"}, "method": {"name": "r²SCAN on a slab", "program": "dft", "known_error": "In our r²SCAN tests, work functions were 0.2 eV too low on average and up to 0.7 (37 faces of 16 crystals), and five elements' mean surface energies within 21% of measurement; compounds' are untested."}, "notes": ["The surface stress is rough: in our test on one face of a metal, it went from 0.8 to 1.9 N/m with the mesh and the thickness.", "The cut breaks 45.7 Li–Zn (2.64 to 3.05 Å), 7.6 Li–Li (2.64 Å) and 7.6 Zn–Zn (2.64 Å) bonds per nm², for the two new faces together.", "The slab is bare and stoichiometric. A learned potential (PET-OMat) chose its cut and starting positions, from which r²SCAN relaxed it. A reconstruction may have been missed, and no other thickness was tried."], "caution": "The crystal's structure or ground state is in some doubt; see the notes after the results.", "structure": {"origin_choice": 2, "cell": {"a": 6.095}, "sites": [["Li", "8a", 0.125, 0.125, 0.125], ["Zn", "8b", 0.375, 0.375, 0.375]], "relaxed_in": "r²SCAN", "starting_structure": "a measured one from the Crystallography Open Database", "slab": {"atoms": 28, "thickness_A": 15.1, "surface_cell": {"a": 4.31, "b": 6.1, "gamma": 90.0}}}, "values": {"surface_energy_J_per_m2": 0.91, "work_function_eV": 3.75, "tensile_surface_stress_averaged_over_directions_N_per_m": -0.5, "outer_atoms_move_out_from_slab_middle_A": {"Li": 0.1, "Zn": -0.2}}, "ground_state": {"method": "r²SCAN", "program": "dft", "energy_above_hull_meV_per_atom": 0, "magnetic_order": "none"}, "notes_on_the_results": {"notes": ["The remaining notes are on the crystal's structure and ground state.", "Its volume ends 7% smaller than in the measured structure from which it began, which is beyond the usual error.", "Learned potentials relaxed some other structures of this formula and put them higher, and DFT didn't calculate them, so one may still be lower."]}, "run_times": {"this_property": ["The learned potential PET-OMat, first guess at the structure, which DFT may not use (4 atoms): 8 s on 4 vCPUs (Intel Xeon).", "The learned potential PET-OMat, screening and relaxations of candidate slabs, 3 runs (at most 112 atoms): from 22 s (1 face) to 60 s (8 faces) on 16 vCPUs, summing to 1.8 min.", "r²SCAN relaxation in a fixed cell, 2 runs (cell with vacuum, 4 steps): 19 s (16 atoms, 81 k-points) and 30 s (28 atoms, 54 k-points) on 4 vCPUs.", "r²SCAN relaxation in a fixed cell (20 atoms, 81 k-points, cell with vacuum, 4 steps): 10 s on 16 vCPUs (AMD EPYC).", "r²SCAN single point, 5 runs: from 15 s (16 atoms, 169 k-points, cell with vacuum) to 86 s (28 atoms, 117 k-points, cell with vacuum) on 4 vCPUs (Intel Xeon), summing to 3.2 min.", "r²SCAN single point (20 atoms, 169 k-points, cell with vacuum): 18 s on 16 vCPUs (Intel Xeon).", "Together these used 53 vCPU-minutes.", "These runs were for 3 cuts of its faces together."]}}